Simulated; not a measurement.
{"formula": "In2SiSeS2", "space_group": "P-1", "property": "orbital make-up of the electronic states", "method": {"name": "r²SCAN+rVV10, with Löwdin's projections of the states", "program": "our DFT code", "known_error": "In our tests on 61 crystals, our DFT code and VASP agreed within 0.05 eV on a centre and 1 point on a share nine times in ten, but another choice of orbitals often changes a share by 10 to 60% of itself, and typically moves a centre by 0.1 eV, or by 0.3 for an early metal's d and 0.7 for a metal's p."}, "notes": ["Our DFT code projects the states on free atoms' orbitals, made orthogonal by Löwdin's method, and our own script averages over energy, so counts and shares are approximate.", "A shell's centre is the mean energy of the middle 80% of its filled states, over all its element's atoms, and its marks are the means around their 10% and 90% points. Its count includes its share of the bonds, so a formally empty shell has one too.", "Energies are from the valence-band top, and states are counted down to −17 eV. A shell may have gaps between its marks, so its centre is a mean and needn't be a level. Weight in a distant band can pull a mark far out, and the centre too.", "The shares of the highest filled and the lowest empty state are means over any states that are degenerate with them. Those within 0.3 eV can differ, since a flatter band nearby can outweigh that state.", "The rest of the states lies in shells that aren't named, such as most elements' outer s, or in no orbital, as between the atoms.", "These states are calculated without spin–orbit coupling, which would split In 5p and Se 4p.", "The remaining notes are on the crystal's structure and ground state.", "The gap in r²SCAN+rVV10 is typically 20 to 30% too narrow, by our tests."], "structure": {"cell": {"a": 6.385, "b": 6.67, "c": 8.23, "alpha": 113.75, "beta": 93.2, "gamma": 102.16}, "sites": [["In", "2i", 0.0146, 0.3762, 0.1477], ["In", "2i", 0.2778, 0.2454, 0.6003], ["Si", "2i", 0.4501, 0.0745, 0.1806], ["Se", "2i", 0.3097, 0.7523, 0.566], ["S", "2i", 0.1277, 0.0224, 0.2253], ["S", "2i", 0.5015, 0.7538, 0.995]], "relaxed_in": "r²SCAN+rVV10", "starting_structure": "a calculated one from the Open Quantum Materials Database"}, "values": {"filled_shells": {"In 5s": {"electrons_per_atom": 1.8, "centre_eV": -3.22, "lower_mark_eV": -6.0, "upper_mark_eV": -0.5}, "In 5p": {"electrons_per_atom": 1.1, "centre_eV": null, "lower_mark_eV": null, "upper_mark_eV": -1.1}, "Si 3p": {"electrons_per_atom": 2.2, "centre_eV": null, "lower_mark_eV": null, "upper_mark_eV": -3.3}, "Se 4p": {"electrons_per_atom": 4.5, "centre_eV": -2.79, "lower_mark_eV": -5.7, "upper_mark_eV": -1.0}, "S 3p": {"electrons_per_atom": 4.6, "centre_eV": -3.7, "lower_mark_eV": -6.8, "upper_mark_eV": -1.5}}, "shares_within_0.3_eV_of_the_valence_band_top_percent": {"In 5s": 45, "Se 4p": 24, "S 3p": 17, "In 5p": 10, "Si 3p": 1, "the rest": 3}, "shares_within_0.3_eV_of_the_conduction_band_bottom_percent": {"In 5p": 55, "S 3p": 10, "Si 3p": 6, "Se 4p": 3, "In 5s": 3, "the rest": 22}, "shares_of_the_highest_filled_state_percent": {"In 5s": 47, "S 3p": 20, "Se 4p": 19, "In 5p": 9, "Si 3p": 1, "the rest": 4}, "shares_of_the_lowest_empty_state_percent": {"In 5p": 55, "S 3p": 12, "Si 3p": 5, "In 5s": 3, "Se 4p": 2, "the rest": 24}}, "ground_state": {"method": "r²SCAN+rVV10", "program": "our DFT code", "energy_above_hull_meV_per_atom": 107, "magnetic_order": "none"}, "notes_on_the_results": {"notes": ["Part of In 5p lies far down, among the s bands, which pull its lower mark down to −13.2 eV, and can pull its centre too, which comes out at −4.16 eV, so neither is given as a value.", "Part of Si 3p lies far down, among the s bands, which pull its lower mark down to −14.1 eV, and can pull its centre too, which comes out at −7.53 eV, so neither is given as a value."]}, "run_times": {"this_property": ["Our DFT code, r²SCAN+rVV10 single point with density of states (12 atoms, 80 k-points, 720-point k-mesh for the density of states): 46 s on 16 vCPUs (AMD EPYC)."]}}